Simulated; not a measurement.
{"formula": "CuB4O7", "space_group": "Cmcm", "property": "phonon spectrum", "method": {"name": "harmonic phonons by finite displacements in r²SCAN", "program": "The DFT code for the forces and phonopy 4.13 for the interpolation, with our own scripts for the force constants and sums", "known_error": "In our tests of r²SCAN on magnetic insulators, mostly with a U, the highest optical frequency at Γ, without any longitudinal shift, was typically 1% from the measured one and at worst 35% (17 crystals), and the entropy, which lacks the spins' part, up to 22% too low (4)."}, "notes": ["The force constants are from frozen waves at 8 distinct wavevectors, on a superlattice that is at least 10 Å across.", "Its magnetic state has less symmetry than its space group, as has any distortion that comes with it, which can split modes, and where it makes two kinds of one named point, the softer is listed.", "The LO–TO splitting is from Born charges and ε∞ found by perturbation theory with PBEsol+U, on the crystal as relaxed in PBEsol+U, with a U of 7 eV on Cu, so the longitudinal modes and the highest frequency are less sure than the rest.", "The optical frequencies at Γ are without the shift of the longitudinal modes.", "The sums over the modes are given whether or not the crystal survives to each temperature, and leave out anharmonicity, thermal expansion and the spins' part.", "An instability between the calculated wavevectors could be missed, as could a weak one to a uniform strain.", "The Debye temperature is that of a Debye spectrum with the same mean frequency, and can lie far from the usual one, which rests on the sound waves.", "The dispersion's lines are in the reciprocal axes of the conventional cell, and run from Γ up to the wave that doubles the primitive cell. A point with * is interpolated, which is least sure for the lowest branches, and can make a real mode imaginary. At ζ = 0 the longitudinal modes have their shift for that direction. The moments make some equivalent directions unlike. Each line is only one of those, and its indices don't say which.", "Wavevectors q are in the reciprocal axes of the conventional cell.", "The remaining notes are on the crystal's structure and ground state.", "r²SCAN can choose the wrong magnetic order, or give one to a crystal that really has none."], "caution": "The crystal's structure or ground state is in some doubt; see the notes after the results.", "structure": {"cell": {"a": 10.8, "b": 6.477, "c": 5.107}, "sites": [["Cu", "4c", 0, 0.2207, 0.25], ["B", "8e", 0.2031, 0, 0], ["B", "8g", 0.1138, 0.6869, 0.25], ["O", "4c", 0, 0.576, 0.25], ["O", "8g", 0.2205, 0.5226, 0.25], ["O", "16h", 0.1269, 0.1833, 0.5202]], "relaxed_in": "r²SCAN", "starting_structure": "a calculated one from the Materials Project"}, "values": {"has_imaginary_modes": false, "highest_frequency_cm-1": 1307, "optical_frequencies_at_gamma_cm-1": [145, 157, 171, 190, 206, 265, 284, 286, 294, 320, 332, 353, 367, 379, 400, 428, 460, 461, 464, 478, 493, 497, 498, 507, 530, 552, 556, 562, 580, 599, 605, 636, 639, 642, 669, 676, 711, 712, 717, 748, 754, 758, 758, 772, 789, 795, 799, 828, 903, 922, 923, 942, 951, 964, 975, 1002, 1003, 1052, 1070, 1074, 1079, 1083, 1088, 1093, 1120, 1130, 1161, 1191, 1221], "highest_longitudinal_frequency_at_gamma_cm-1": 1307, "frequencies_at_zone_boundary_cm-1": {"q = (1/2, 1/2, 0)": [126, 140, 150, 162, 163, 182, 217, 252, 256, 269, 277, 280, 315, 329, 344, 349, 350, 360, 414, 418, 450, 469, 476, 488, 497, 514, 521, 538, 552, 566, 586, 592, 597, 621, 627, 628, 639, 643, 648, 679, 748, 754, 758, 766, 769, 770, 772, 800, 819, 842, 847, 895, 913, 918, 938, 966, 972, 973, 1013, 1029, 1039, 1048, 1061, 1083, 1089, 1089, 1094, 1131, 1168, 1169, 1252, 1280], "q = (1, 0, 0)": [136, 148, 151, 172, 181, 198, 206, 217, 245, 278, 290, 299, 312, 327, 328, 335, 338, 400, 426, 434, 446, 450, 469, 506, 517, 521, 530, 541, 542, 557, 566, 586, 589, 608, 613, 621, 622, 648, 655, 674, 696, 746, 751, 756, 761, 784, 785, 806, 836, 855, 865, 873, 890, 963, 969, 969, 987, 1004, 1019, 1025, 1030, 1032, 1033, 1080, 1089, 1089, 1124, 1147, 1160, 1195, 1196, 1283], "q = (0, 0, 1/2)": [137, 137, 192, 192, 232, 232, 235, 235, 247, 247, 255, 255, 298, 298, 380, 380, 403, 403, 429, 429, 459, 459, 469, 469, 515, 515, 523, 523, 571, 571, 590, 590, 608, 608, 657, 657, 665, 665, 684, 684, 717, 717, 732, 732, 768, 768, 800, 800, 823, 823, 849, 849, 880, 880, 938, 938, 1001, 1001, 1016, 1016, 1047, 1047, 1087, 1087, 1093, 1093, 1153, 1153, 1166, 1166, 1192, 1193], "q = (1, 0, 1/2)": [137, 137, 187, 187, 231, 231, 247, 247, 252, 252, 306, 306, 325, 325, 372, 372, 380, 380, 430, 430, 451, 451, 482, 482, 486, 486, 540, 541, 559, 559, 572, 572, 621, 621, 645, 645, 656, 656, 669, 669, 695, 695, 725, 725, 782, 782, 825, 825, 838, 838, 859, 859, 903, 903, 948, 948, 976, 976, 1000, 1000, 1055, 1055, 1069, 1069, 1083, 1083, 1151, 1152, 1197, 1198, 1204, 1204], "q = (1/2, 1/2, 1/2)": [139, 139, 197, 197, 230, 230, 248, 248, 256, 256, 269, 269, 324, 324, 341, 341, 384, 384, 428, 428, 482, 482, 490, 490, 504, 504, 518, 518, 536, 536, 604, 604, 619, 619, 652, 652, 667, 667, 671, 671, 700, 700, 734, 734, 770, 770, 785, 786, 839, 840, 867, 867, 916, 916, 938, 938, 999, 999, 1011, 1011, 1028, 1028, 1057, 1057, 1087, 1087, 1142, 1142, 1162, 1162, 1240, 1240]}, "dispersion_cm-1": {"(ζ, 0, 0)": {"ζ = 0": [0, 0, 0, 145, 157, 171, 190, 206, 265, 286, 294, 298, 320, 332, 353, 367, 379, 400, 428, 460, 461, 469, 478, 493, 497, 498, 508, 530, 552, 556, 562, 580, 599, 605, 636, 639, 642, 676, 693, 712, 717, 734, 748, 754, 758, 758, 772, 789, 795, 799, 830, 903, 922, 942, 951, 964, 975, 1002, 1003, 1029, 1052, 1070, 1074, 1079, 1083, 1093, 1120, 1130, 1161, 1170, 1221, 1230], "ζ = 1/2*": [84, 93, 141, 162, 165, 182, 194, 205, 268, 276, 285, 292, 326, 328, 342, 347, 361, 374, 445, 455, 455, 457, 471, 507, 510, 512, 523, 535, 539, 550, 575, 580, 594, 613, 625, 627, 629, 638, 669, 691, 711, 746, 751, 754, 759, 787, 787, 799, 812, 821, 836, 893, 904, 963, 963, 970, 975, 992, 1009, 1026, 1026, 1062, 1071, 1076, 1081, 1092, 1124, 1148, 1161, 1180, 1194, 1267], "ζ = 1": [136, 148, 151, 172, 181, 198, 206, 217, 245, 278, 290, 299, 312, 327, 328, 335, 338, 400, 426, 434, 446, 450, 469, 506, 517, 521, 530, 541, 542, 557, 566, 586, 589, 608, 613, 621, 622, 648, 655, 674, 696, 746, 751, 756, 761, 784, 785, 806, 836, 855, 865, 873, 890, 963, 969, 969, 987, 1004, 1019, 1025, 1030, 1032, 1033, 1080, 1089, 1089, 1124, 1147, 1160, 1195, 1196, 1283]}, "(0, ζ, 0)": {"ζ = 0": [0, 0, 0, 145, 157, 187, 190, 206, 265, 283, 286, 294, 320, 332, 353, 367, 379, 400, 428, 460, 461, 464, 478, 493, 497, 498, 507, 532, 552, 556, 562, 580, 599, 605, 636, 639, 643, 669, 676, 711, 712, 748, 754, 756, 758, 772, 789, 790, 799, 828, 840, 903, 922, 923, 942, 951, 964, 975, 1002, 1003, 1052, 1070, 1074, 1083, 1084, 1088, 1093, 1129, 1161, 1191, 1221, 1307], "ζ = 1/2*": [135, 137, 138, 149, 188, 192, 195, 227, 272, 276, 279, 291, 321, 323, 334, 348, 349, 363, 412, 439, 440, 446, 458, 503, 513, 524, 525, 547, 552, 567, 578, 580, 602, 608, 620, 628, 635, 640, 670, 695, 708, 753, 759, 768, 768, 769, 771, 820, 824, 828, 880, 884, 913, 923, 938, 949, 972, 974, 1015, 1028, 1041, 1043, 1066, 1069, 1085, 1093, 1113, 1130, 1136, 1211, 1223, 1294], "ζ = 1": [136, 148, 151, 172, 181, 198, 206, 217, 245, 278, 290, 299, 312, 327, 328, 335, 338, 400, 426, 434, 446, 450, 469, 506, 517, 521, 530, 541, 542, 557, 566, 586, 589, 608, 613, 621, 622, 648, 655, 674, 696, 746, 751, 756, 761, 784, 785, 806, 836, 855, 865, 873, 890, 963, 969, 969, 987, 1004, 1019, 1025, 1030, 1032, 1033, 1080, 1089, 1089, 1124, 1147, 1160, 1195, 1196, 1283]}, "(0, 0, ζ)": {"ζ = 0": [0, 0, 0, 145, 157, 171, 190, 206, 283, 284, 286, 295, 320, 332, 353, 367, 379, 400, 428, 460, 461, 464, 478, 493, 497, 498, 507, 530, 552, 556, 562, 580, 601, 605, 639, 642, 646, 669, 676, 711, 712, 717, 748, 758, 758, 772, 789, 795, 799, 811, 828, 903, 922, 923, 942, 951, 964, 991, 1003, 1052, 1070, 1074, 1079, 1083, 1088, 1093, 1120, 1130, 1161, 1187, 1191, 1221], "ζ = 1/4*": [94, 99, 142, 171, 180, 182, 218, 226, 261, 273, 278, 290, 301, 332, 333, 374, 404, 419, 437, 441, 446, 450, 468, 483, 491, 526, 528, 533, 537, 555, 585, 591, 605, 623, 630, 653, 658, 662, 683, 708, 710, 712, 734, 750, 768, 769, 787, 787, 819, 827, 836, 874, 889, 924, 931, 939, 982, 1006, 1009, 1026, 1059, 1067, 1079, 1083, 1090, 1092, 1138, 1156, 1158, 1175, 1189, 1207], "ζ = 1/2": [137, 137, 192, 192, 232, 232, 235, 235, 247, 247, 255, 255, 298, 298, 380, 380, 403, 403, 429, 429, 459, 459, 469, 469, 515, 515, 523, 523, 571, 571, 590, 590, 608, 608, 657, 657, 665, 665, 684, 684, 717, 717, 732, 732, 768, 768, 800, 800, 823, 823, 849, 849, 880, 880, 938, 938, 1001, 1001, 1016, 1016, 1047, 1047, 1087, 1087, 1093, 1093, 1153, 1153, 1166, 1166, 1192, 1193]}}, "density_of_states": {"bin_width_cm-1": 100, "percent_of_modes": [0, 7, 9, 8, 9, 11, 11, 10, 7, 8, 11, 6, 3, 0]}, "mean_frequency_cm-1": 660, "mean_frequency_by_element_cm-1": {"Cu": 217, "B": 840, "O": 621}, "debye_temperature_of_the_mean_frequency_K": 1267, "widest_gap_cm-1": 0, "zero_point_energy_meV_per_atom": 122.8, "vibrational_free_energy_meV_per_atom": {"50 K": 123, "100 K": 122, "200 K": 120, "298 K": 113, "600 K": 68, "1000 K": -39}, "vibrational_entropy_J_per_K_mol_atoms": {"50 K": 0.2, "100 K": 1.2, "200 K": 4.5, "298 K": 8.5, "600 K": 19.9, "1000 K": 30.9}, "isochoric_heat_capacity_J_per_K_mol_atoms": {"50 K": 0.6, "100 K": 2.6, "200 K": 7.8, "298 K": 12.3, "600 K": 19.9, "1000 K": 22.8}, "isochoric_specific_heat_at_298_K_J_per_g_K": 0.676, "mean_on_site_force_constant_N_per_m": {"Cu": 222, "B": 499, "O": 432}, "rms_displacement_along_one_axis_at_298_K_Å": {"Cu": 0.063, "B": 0.057, "O": 0.059}, "rms_displacement_along_one_axis_at_0_K_Å": {"Cu": 0.038, "B": 0.048, "O": 0.047}, "rms_displacement_by_axis_at_298_K_Å": {"Cu": {"a": 0.055, "b": 0.078, "c": 0.052}, "B": {"a": 0.056, "b": 0.058, "c": 0.056}, "O": {"a": 0.059, "b": 0.06, "c": 0.056}}}, "ground_state": {"method": "r²SCAN", "program": "dft", "energy_above_hull_meV_per_atom": 25, "magnetic_order": "antiferromagnetic"}, "notes_on_the_results": {"notes": ["The zone's boundary is listed only where a wave doubles the cell. The softest mode there has 71% of its kinetic energy on Cu and 21% on O. Cu moves furthest.", "The spectrum has no gap wider than 6 cm⁻¹.", "The forces are those of its calculated antiferromagnetic order at 0 K.", "The remaining notes are on the crystal's structure and ground state.", "Without a U, the gap in r²SCAN of a compound with moments on an open d shell can be several times too narrow."]}, "run_times": {"this_property": ["r²SCAN single point, 334 runs (spin-polarised): from 25 s (48 atoms, 96 k-points) to 2.7 min (96 atoms, 48 k-points) on 16 vCPUs, summing to 7.2 h.", "PBEsol+U single point, 3 runs (48 atoms, spin-polarised): from 9 s (30 k-points) to 35 s (108 k-points) on 16 vCPUs (AMD EPYC), summing to 54 s.", "PBEsol+U search for the lowest filling of the orbitals (48 atoms, 12 k-points, spin-polarised, light settings): 33 s on 4 vCPUs (AMD EPYC).", "PBEsol+U relaxation (48 atoms, 30 k-points, spin-polarised, 6 steps): 20 s on 16 vCPUs (AMD EPYC).", "PBEsol+U single point with band energies, 3 runs (48 atoms, 108 k-points, spin-polarised): from 39 s (bands at 30 k-points) to 81 s (bands at 146 k-points) on 16 vCPUs (AMD EPYC), summing to 2.9 min.", "PBEsol+U DFPT permittivity and Born charges with their ground state (48 atoms, 45 k-points, 96-point k-mesh for the field's response in a reduced basis, spin-polarised): 13 min on 16 vCPUs (AMD EPYC).", "phonopy, phonon spectrum and thermal properties from given force constants (24 atoms): 63 s on 4 vCPUs (Intel Xeon).", "phonopy, phonon density of states from given force constants (24 atoms): 24 s on 4 vCPUs (Intel Xeon).", "phonopy, phonon dispersion from given force constants (24 atoms): 2 s on 4 vCPUs (Intel Xeon).", "Together these used 119 vCPU-hours."]}}